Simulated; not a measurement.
{"formula": "ScMgZrTi", "space_group": "P4mm", "property": "magnetic moments under pressure", "method": {"name": "r²SCAN, from cells of slightly less and more volume with the shape and atoms relaxed, at 0 K", "program": "dft", "known_error": "In our tests of r²SCAN on three strongly magnetic metals, the net moment's fall with pressure was within 12% of the measured one in two of them, but three times too small in YFe₂, and in 29 crystals whose d ln m/d ln V was 1 or more, another meta-GGA found no magnetic order in half, and typically differed by a factor of two in the rest."}, "caution": "The crystal's structure or ground state is in some doubt; see the notes after the results.", "structure": {"cell": {"a": 3.067, "c": 9.315}, "sites": [["Sc", "1a", 0, 0, 0], ["Mg", "1b", 0.5, 0.5, 0.2712], ["Zr", "1a", 0, 0, 0.542], ["Ti", "1b", 0.5, 0.5, 0.7638]], "relaxed_in": "r²SCAN", "starting_structure": "a calculated one from the Alexandria database"}, "values": {"log_moment_slope_with_log_volume": 2.35, "hydrostatic_bulk_modulus_GPa": 65.6}, "ground_state": {"method": "r²SCAN", "program": "dft", "energy_above_hull_meV_per_atom": 66, "magnetic_order": "antiferromagnetic", "kind_of_order_is_decided_in_this_method": false}, "notes_on_the_results": {"notes": ["With 2% less and more volume (steps of 0.02 in ln V), and the shape and atoms relaxed, in the same magnetic order, the pressure changes by +1.36 and −1.27 GPa, which is a bulk modulus of 65.6 GPa. Each 1% of volume changes a by 0.33% and c by 0.33%.", "The integral of the spin density's size, which is 0.26 μB per atom, changes by −4.82% when squeezed and by +4.59% when stretched, so d ln m/d ln V is 2.35.", "The remaining notes are on the crystal's structure and ground state.", "The magnetic order is undecided, since the lowest states are too close to rank with confidence. DFT often gives a metal weak moments that the real one lacks, so this one's may not be real."]}, "run_times": {"this_property": ["r²SCAN relaxation in a fixed cell, 7 runs (8 atoms, 512 k-points, spin-polarised): from 15 s (1 step) to 34 s (4 steps) on 16 vCPUs, summing to 2.6 min."]}}